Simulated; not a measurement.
{"formula": "K2TeI6", "space_group": "P2_1/c", "property": "point defect", "of": {"defect": "interstitial H"}, "method": {"name": "DD-RSH-CAM supercell at one k-point, with the atoms held where r²SCAN+rVV10 left them after a search in PBEsol, and corrected for its size", "program": "VASP 6.6.1, with our DFT code for the band gap and the permittivities, and pydefect 0.10.1 for the correction", "known_error": "Hydrogen's levels were 0.13 eV from measured ones on average in eight semiconductors."}, "notes": ["Charges from +1 to −1 were calculated, in a supercell of 54 atoms whose images lie 11.4 Å apart. There, at one mean-value k-point, away from Γ, VASP relaxed eleven defect structures with PBEsol, and then, with r²SCAN+rVV10, the best at each charge that the defect held. A relaxation stops, often at its first step in the second functional, once it is predicted to gain under 4 meV more in the first or 8 meV in the second, and that gain is counted. One that runs out of steps may have up to 50 meV left. The size correction (after Kumagai and Oba) uses a static permittivity of 8.2 to 8.8 by axis.", "VASP then ran DD-RSH-CAM on four of the defect's structures and on the perfect cell, with the atoms held. Those are the states that were stable in r²SCAN or might become so, and the hybrid hasn't tested any other charge. The valence-band top is the perfect cell's highest level, moved by r²SCAN's step from its k-point to the true top, and the gap of 2.7 eV is DD-RSH-CAM's by our DFT code. These values leave out spin–orbit coupling, which narrows the ground state's gap by 0.24 eV. DD-RSH-CAM's share of exact exchange falls from 100% at short range to 19% at long range, which is the inverse of the crystal's electronic permittivity, and is half way between at 0.4 Å.", "Only its likeliest places were calculated, so a lower one may have been missed. Only the nearest neighbours are listed, so longer bonds may be left out.", "The remaining notes are on the crystal's structure and ground state.", "The gap of a halide in r²SCAN+rVV10 is typically 25 to 35% too narrow, by our tests.", "With spin–orbit coupling a gap in r²SCAN+rVV10 is usually too narrow, so it needn't be nearer the real one than the gap without."], "caution": "The crystal's structure or ground state is in some doubt; see the notes after the results.", "structure": {"cell": {"a": 7.889, "b": 8.269, "c": 13.759, "beta": 124.45}, "sites": [["K", "4e", 0.2818, 0.0854, 0.7532], ["Te", "2a", 0, 0, 0], ["I", "4e", 0.1636, 0.0047, 0.2533], ["I", "4e", 0.2307, 0.6976, 0.0382], ["I", "4e", 0.3529, 0.1968, 0.0466]], "relaxed_in": "r²SCAN+rVV10", "starting_structure": "a calculated one from the Materials Project"}, "values": {"host_band_gap_eV": 2.69, "stable_charges": [1, 0, -1], "transition_levels": [{"charges": "+1/0", "above_valence_band_eV": 1.56, "below_conduction_band_eV": 1.13}, {"charges": "0/-1", "above_valence_band_eV": 1.83, "below_conduction_band_eV": 0.86}]}, "ground_state": {"method": "r²SCAN+rVV10", "program": "our DFT code", "energy_above_hull_meV_per_atom": 0, "magnetic_order": "none"}, "notes_on_the_results": {"notes": ["As the Fermi level rises through the gap, the defect's charge goes from +1 to 0, then −1. (+1/0) lies 1.56 eV above the valence-band top and 1.13 eV below the conduction-band bottom. (0/−1) lies 1.83 eV above the valence-band top and 0.86 eV below the conduction-band bottom.", "Counting from the valence-band top, the study from r²SCAN+rVV10's energies, in HSE06's gap of 2.2 eV, has (+1/0) at 1.19 eV; (0/−1) at 1.47 eV. That puts (+1/0) 0.98 eV and (0/−1) 0.70 eV below HSE06's conduction-band bottom.", "At a charge of +1, it has 2 I at 1.86 to 2.05 Å. At a charge of 0, with one unpaired electron and 92% of the atoms' spin on one Te and one I, it has 1 I at 1.69 Å. At a charge of −1, it has 1 Te at 1.85 Å and 1 I at 2.01 Å, and 2 I atoms have moved 0.7 to 0.8 Å away from it.", "In r²SCAN+rVV10 the lowest state at a charge of −1 came from the proton's own structure, and lies 0.13 eV below the best from the other starting structures.", "The remaining notes are on the crystal's structure and ground state.", "Only estimates put some other structures of this formula higher, so one may still be lower. They rest partly on a stored DFT result in our DFT code's r²SCAN, shifted by a fit to the scale of our DFT code's r²SCAN+rVV10, and partly on a structure that a learned potential relaxed, and DFT didn't.", "The ground state's band edges weren't searched for again with spin–orbit coupling, so its gap with that may be too wide."]}, "run_times": {"this_property": ["Our DFT code, r²SCAN DFPT permittivity and Born charges with their ground state (18 atoms, 24 k-points, further k-points of its own for the field's response): 3.3 min on 16 vCPUs (Intel Xeon).", "Our DFT code, RPA@r²SCAN dielectric matrix at one q-point with its ground state (18 atoms, 1 k-point, 3,087 empty bands, 100 eV screening cutoff): 3.0 min on 16 vCPUs (Intel Xeon).", "Our DFT code, DD-RSH-CAM single point (18 atoms, 18 k-points): 3.9 min on 32 vCPUs (Intel Xeon).", "Our DFT code, DD-RSH-CAM's screened stand-in single point with band energies (18 atoms, 18 k-points, bands at 4 k-points): 7.7 min on 32 vCPUs (Intel Xeon).", "Our DFT code, r²SCAN single point (18 atoms, 18 k-points): 20 s on 4 vCPUs (AMD EPYC).", "Our DFT code, r²SCAN single point (18 atoms, 60 k-points): 16 s on 16 vCPUs (AMD EPYC).", "Our DFT code, r²SCAN single point with band energies, 6 runs (18 atoms): from 9 s (36 k-points, bands at 4 k-points) to 25 s (18 k-points, bands at 56 k-points) on 16 vCPUs (AMD EPYC), summing to 86 s.", "Our DFT code, HSE06 single point with band energies (18 atoms, 18 k-points, bands at 4 k-points): 3.4 min on 32 vCPUs (AMD EPYC).", "Our DFT code, r²SCAN DFPT Γ-point phonons, permittivity and Born charges with their ground state (18 atoms, 24 k-points, further k-points of its own for the field's response): 3.5 min on 16 vCPUs (Intel Xeon).", "pydefect, finite-size charge corrections, 15 runs: 2 to 4 s each on 4 vCPUs (AMD EPYC), summing to 42 s.", "Its runs, timed or not, include those on the perfect crystal, and the semilocal search for the defect's structures."]}}